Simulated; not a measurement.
{"molecule": "HNC", "what": "The cross section and rate for the ionisation of hydrogen isocyanide by electrons, with its polarisability, in the gas", "formula": "CHN", "smiles": "[C-]#[NH+]", "about": "Each species is calculated as one molecule in vacuum, in its lowest form found. Molecules are chosen to fill series, and some have never been made.", "series": ["The ions of CNHₙ, in the gas"], "method": {"structure": "The lowest form found of the neutral, a singlet, from starts that the learned potential OrbMol-v2 proposed. It was relaxed in ωB97X-D3(BJ), in PySCF.", "cross_section": "The binary-encounter-Bethe (BEB) model of Kim and Rudd (Phys. Rev. A 50, 3954), a formula with no fitted constant, on the binding and kinetic energies of Hartree–Fock orbitals from PySCF 2.15.1. Those are in def2-TZVP. The level with the largest share (100%) of the orbital that ωB97X-D3(BJ)'s ion lacks is moved to ωB97M-V's vertical ionisation energy, as is any that lies above that, and the others keep Hartree–Fock's energies, which are often too deep. The rates depend strongly on those levels, so they're rougher than the peak. It's the total over all the ions that a collision gives, but leaves out excitation followed by autoionisation. Orbitals of like energies are listed together.", "on_G₀W₀'s_levels": "The same sum, on ωB97X-D3(BJ)'s orbitals in that basis, with their binding energies from PySCF's G₀W₀ (density-fitted, by analytic continuation), and with no level moved. Each estimates a band of the photoelectron spectrum, without spin–orbit coupling, though beyond about 20 eV a real band often breaks up into satellites. Levels that DFT puts deeper than 40 eV only keep DFT's energies, and are marked so. A level's make-up is Löwdin's, in the free atoms' orbitals.", "dipole_and_polarisability": "ωB97M-V without its VV10 term, in PySCF, with all electrons in x2c-TZVPPall and diffuse functions. The polarisability is the electronic part alone, from the dipole in small static fields."}, "checks_against_measurements": ["On 13 measured peak cross sections of main-group molecules (etchants, CO2 and halides of Si, Ga, Ge and Sn), BEB on Hartree–Fock's levels is off by a mean of 1.54 Å² (20.6%), and it misses the limits that were set beforehand (20% in values, 50% in their differences, and 85% of those with the right sign). Its mean signed error is -9.8%, and its largest is 3.71 Å². Its differences between related molecules are 38% off, and 10 of the 11 that are clearly not zero have the right sign. On those 13, BEB on G₀W₀'s levels is off by 22.7%, and misses the limits too. On 7 more (alcohols, oxides of nitrogen and C2H2), which are too few to judge, the two are off by 12.5% and 20.6%, or 16.1% and 19.5% with a rough value for SiMe4.", "The rates, and the cross sections away from the peak, aren't checked.", "On 240 measured photoelectron bands up to 20 eV, of 50 small closed-shell molecules with no metal (matched in order), G₀W₀ is off by a mean of 0.24 eV (1.6%) and at most 1.0 eV, which passes the limit of 3% that was set beforehand. On 58 measured first bands of closed shells, many with heavy atoms, G₀W₀ is off by a mean of 0.15 eV (1.3%) and at most 0.5 eV, which passes the limit of 3% that was set beforehand. Radicals' aren't checked.", "On 16 measured polarisabilities (of hydrides, halides, three metallocenes and OsO4), ωB97M-V is off by a mean of 0.31 Å³ (3.6%), which passes the limit of 6% that was set beforehand, as do its trends. Its mean signed error is -2.2%, and its largest is 0.93 Å³. Its differences between related molecules are 11% off, and 23 of the 23 that are clearly not zero have the right sign."], "vertical_ionisation_energy_eV": {"ωB97M-V": 12.28, "PBE0-D3(BJ)": 12.05, "r²SCAN-D4": 11.92, "B2GP-PLYP-D3(BJ)": 12.11, "CCSD(T)": 12.05}, "Hartree–Fock_orbitals_[binding_eV,kinetic_eV,electrons]": [[13.3, 39.9, 2, "moved to the ionisation energy"], [14.2, 39.2, 4], [23.8, 45.6, 2], [34.5, 60.1, 2], [307.3, 436.3, 2], [424.6, 601.7, 2]], "BEB_cross_section_Å²": {"15 eV": 0.274, "20 eV": 1.1, "30 eV": 2.25, "50 eV": 3.31, "70 eV": 3.61, "100 eV": 3.59, "200 eV": 2.94, "500 eV": 1.76, "1000 eV": 1.08}, "its_peak": {"eV": 82, "Å²": 3.64}, "BEB_rate_coefficient_for_Maxwellian_electrons_m³_per_s": {"kT = 2 eV": {"value": 3.7e-17, "with_the_methods'_highest_and_lowest_ionisation_energies": [3.7e-17, 4.3e-17]}, "kT = 3 eV": {"value": 4.4e-16, "with_the_methods'_highest_and_lowest_ionisation_energies": [4.4e-16, 4.8e-16]}, "kT = 5 eV": {"value": 3.6e-15, "with_the_methods'_highest_and_lowest_ionisation_energies": [3.6e-15, 3.8e-15]}, "kT = 10 eV": {"value": 2.2e-14, "with_the_methods'_highest_and_lowest_ionisation_energies": [2.2e-14, 2.3e-14]}}, "on_G₀W₀'s_levels": {"G₀W₀_levels_[binding_eV,kinetic_eV,electrons,make-up]": [[12.3, 41.0, 2, "49% C 2s, 43% C 2p"], [14.1, 40.8, 4, "69% N 2p, 29% C 2p"], [22.4, 46.6, 2, "62% N 2p, 21% H 1s"], [29.4, 61.0, 2, "53% N 2s"], [281.0, 435.5, 2, "99% C 1s", "DFT's"], [393.3, 601.1, 2, "99% N 1s", "DFT's"]], "BEB_cross_section_Å²": {"15 eV": 0.273, "20 eV": 1.09, "30 eV": 2.27, "50 eV": 3.38, "70 eV": 3.69, "100 eV": 3.68, "200 eV": 3.02, "500 eV": 1.81, "1000 eV": 1.11}, "its_peak": {"eV": 82, "Å²": 3.72}, "BEB_rate_coefficient_for_Maxwellian_electrons_m³_per_s": {"kT = 2 eV": 3.7e-17, "kT = 3 eV": 4.3e-16, "kT = 5 eV": 3.6e-15, "kT = 10 eV": 2.2e-14}, "agreement": "Its first level, at 12.33 eV, is within 1% of ωB97M-V's vertical ionisation energy. Its peak is 2% above that on Hartree–Fock's levels, and its rate at kT = 3 eV is 1% below theirs."}, "in_ωB97M-V": {"dipole_moment_D": 3.05, "mean_polarisability_Å³": 2.73}, "atoms_in_ωB97X-D3(BJ)_Å": "C 0.000 0.000 0.000; N -1.164 0.015 -0.014; H -2.162 0.028 -0.027", "run_times": ["ωB97X-D3(BJ) relaxations of a neutral species, with its vibrations, and its single points in four functionals and with spin–orbit coupling, and its ions at that structure, its Hartree–Fock orbitals and its dipole in small fields, in PySCF (3 atoms): 31 s on 4 vCPUs (AMD EPYC).", "ωB97X-D3(BJ) single points of a neutral and its cation, with the neutral's Hartree–Fock orbitals and G0W0 levels, in PySCF (3 atoms): 7 s on 4 vCPUs (AMD EPYC)."]}